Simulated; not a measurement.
{"title": "Infrared bands before and after a step. First ligand exchange, on amorphous Si₃N₄ with 4.3 NH₂ and 4.3 NH per nm²: Hf(NMe₂)₄ binds at N–H and loses NMe₂ as HNMe₂", "sort": "first ligand exchange", "process": "Steps of this sort occur in a precursor's half-cycle of atomic layer deposition. These molecules and this surface are one of many combinations that were calculated for comparison, and need not be a working process.", "equation": "N–H* + Hf(NMe₂)₄ → N–Hf(NMe₂)₃* + HNMe₂", "notation": "A star marks what is bound to the surface. NMe₂ is dimethylamido.", "surface": "amorphous Si₃N₄ with 4.3 NH₂ and 4.3 NH per nm²", "molecules": ["Hf(NMe₂)₄, tetrakis(dimethylamido)hafnium (TDMAH)", "HNMe₂, dimethylamine"], "series": [{"series": "on several surfaces: Hf(NMe₂)₄ binds at X–H and loses NMe₂ as HNMe₂", "what_changes": "the surface", "here": "amorphous Si₃N₄ with 4.3 NH₂ and 4.3 NH per nm²"}, {"series": "on amorphous Si₃N₄ with 4.3 NH₂ and 4.3 NH per nm²: M(NMe₂)₄ binds at N–H and loses NMe₂ as HNMe₂", "what_changes": "the central atom M", "here": "Hf"}, {"series": "on amorphous Si₃N₄ with 4.3 NH₂ and 4.3 NH per nm²: HfL₄ binds at N–H and loses L as HL", "what_changes": "the ligand L", "here": "NMe₂"}], "method": {"structures": "The slab was cut from a glass that learned NEP potentials quenched from the melt, and that r²SCAN+rVV10 relaxed to zero stress. Its lower part is held, and the cut bonds there are capped with H. The learned PET-MAD-S 1.6 annealed both the glass and the slab's top, and r²SCAN+rVV10 then chose among several forms. This is one patch of 1.2 nm² of one glass, whose sites differ from each other and from other patches'. Its top has tetrahedra that share an edge, which may be unusually reactive. A learned potential (or in a few steps a rule) proposed the step's product, and r²SCAN+rVV10 in our DFT code relaxed it and the surface before the step. Lower forms may exist. The periodic cell is 10.73 by 10.87 Å at 87°, with about 10 Å of vacuum along z. For this record each method relaxed all but the 39 held atoms again, in that same cell, by our quasi-Newton optimiser on VASP's forces, to 0.015 eV/Å unless a doubt says otherwise.", "dft": "Plane-wave PAW DFT in VASP 6.6.1, with a cutoff of 520 eV, the Γ point alone, Gaussian smearing of 0.01 eV, a dipole correction, and no spin unless a note says so. A value is r²SCAN+rVV10's unless it names another method.", "vibrations": "Each method's force constants are from central differences of its forces, at ±0.03 Å, or ±0.015 Å for an H on C, N, O, F or another H. Only the atoms whose positions are listed move: the added and the reacting groups, some other groups whose bond to H the step stretches, shortens or turns, and some of the atoms that hold them. The others are held in place, and atoms that a translation of the slab relates share their constants.", "bands": "A band gathers nearby modes with one assignment, and gives their summed intensity and their mean wavenumber, weighted by the intensities of r²SCAN+rVV10's modes. Another method's modes, and those with every moving H replaced by D, are matched by overlap, and left out where that is poor. Modes under 300 cm⁻¹ aren't given, nor the slab's own, nor most that are dark because like groups move out of phase. A band's coupling is the kinetic energy that the held neighbours would have as free masses, as a share of its own. It's stated from 4%, where the band is less sure, and the band is left out from 8%, or from 30% for a ligand's own motion. Some that are given still lie among the slab's own phonons, and would mix with them.", "assignments": "Our code makes the assignments, by each bond's share of the potential energy and the bends' kinetic energies. Shares are rough for bends, and for bonds in a ring or a bridge, so a name with a share under half is unsure too. “On” lists a group's bonded neighbours, and a dash says nothing of a bond's order. Symmetric and antisymmetric compare a bridge's bonds to like atoms, and otherwise the like bonds of the atom that is named first. A skeletal bend changes the directions of the named atom's bonds to heavy atoms. Its share is scaled down above 1100 cm⁻¹, where such motion is mostly recoil. A group is called hydrogen-bonded if its H points towards a C, N, O or F within 2.2 Å, and weakly so within 2.6 Å. Those limits are 2.3 and 2.9 Å for a heavier chalcogen or halogen, and 1.8 and 2.05 Å for a hydride. A force constant is the Cartesian one between the bond's two atoms, along the bond, and not a valence one.", "intensities": "An intensity is the usual double-harmonic one, per mole of cells, for only the named directions of the field. The normal one is from the slope of the whole cell's dipole, so it includes the slab's screening, and is that for a field in the vacuum. That slope is found from the forces in fields of ±0.1 V/Å in PBEsol, and otherwise from the displacements. The in-plane one sums both directions, from PBEsol's Born charges by perturbation theory, with no dipole correction. These are rough on so few k-points, and what their sum misses zero by is taken off the slab's own heavy atoms. ", "anharmonicity": "“With anharmonicity” is an estimate for stretches of H, which takes each bond as a Morse oscillator whose exponent is from DFT's forces at ±0.06 Å, with one exponent for all of a carbon's H. It's rough for hydrogen-bonded groups."}, "known_errors": ["Against 27 measured bands of groups on oxides and nitrides, mostly as powders or films, r²SCAN+rVV10's wavenumbers (with anharmonicity for stretches of H, and otherwise harmonic) are a median 1.5% off, or 27 cm⁻¹, with 11 too high. 25 are within 6%, and the worst is 9% off. Of 24 differences of 20 cm⁻¹ or more between like bands, 19 have the right sign, and their median error is 60%. 2 more measured bands couldn't be matched with a calculated one. 1 hadn't finished, and couldn't turn the verdict. That missed our marks, which were a median of 2.5%, nine in ten within 6%, four signs in five, and differences to 50%.", "Intensities weren't checked on surfaces. In 21 measured bands of 8 small gases, r²SCAN+rVV10's are a median 18% off, and lie between 0.7 and 1.6 times the measured ones, which are themselves unsure by 10 to 20%.", "The former's intensities of over 10 km/mol changed by a median of under 1% (at most 87%).", "The former's intensities of over 10 km/mol changed by a median 3% (at most 25%).", "Wavenumbers are unscaled, and are for this one structure at rest, with its periodic images moving in phase. Overtones, Fermi resonances, line widths, temperature, other conformers and sites, and coupling to groups that are held are all left out."], "before_the_step": {"moving_atoms": "Si₃N₅H₈", "modes_given": "20 of 48", "bands": [{"assignment": "antisymmetric N–H stretch of hydrogen-bonded NH₂ on Si", "at": "N94", "modes": 1, "harmonic_per_cm": {"r²SCAN+rVV10": 3643, "rev-vdW-DF2": 3533, "PBEsol": 3540}, "with_anharmonicity_per_cm": 3483, "harmonic_with_D_per_cm": 2690, "normal_intensity_km_per_mol": {"r²SCAN+rVV10": 1.0, "rev-vdW-DF2": 0.9, "PBEsol": 2.4}, "bond_Å": {"r²SCAN+rVV10": 1.007, "rev-vdW-DF2": 1.017, "PBEsol": 1.019}, "force_constant_eV_per_Å2": 43.2, "hydrogen_bond": "2.13 Å from H to N"}, {"assignment": "antisymmetric N–H stretch of NH₂ on Si", "at": "N97", "modes": 1, "harmonic_per_cm": {"r²SCAN+rVV10": 3603, "rev-vdW-DF2": 3500, "PBEsol": 3507}, "with_anharmonicity_per_cm": 3444, "harmonic_with_D_per_cm": 2656, "bond_Å": {"r²SCAN+rVV10": 1.011, "rev-vdW-DF2": 1.02, "PBEsol": 1.022}, "force_constant_eV_per_Å2": 41.9}, {"assignment": "antisymmetric N–H stretch of NH₂ on Si", "at": "N100", "modes": 1, "harmonic_per_cm": {"r²SCAN+rVV10": 3566, "rev-vdW-DF2": 3464, "PBEsol": 3495}, "with_anharmonicity_per_cm": 3409, "harmonic_with_D_per_cm": 2626, "bond_Å": {"r²SCAN+rVV10": 1.014, "rev-vdW-DF2": 1.023, "PBEsol": 1.023}, "force_constant_eV_per_Å2": 41.2}, {"assignment": "N–H stretch of NH on two Si", "at": "N68", "modes": 1, "harmonic_per_cm": {"r²SCAN+rVV10": 3553, "rev-vdW-DF2": 3443, "PBEsol": 3465}, "with_anharmonicity_per_cm": 3394, "harmonic_with_D_per_cm": 2599, "bond_Å": {"r²SCAN+rVV10": 1.011, "rev-vdW-DF2": 1.021, "PBEsol": 1.021}, "force_constant_eV_per_Å2": 42.1}, {"assignment": "symmetric N–H stretch of hydrogen-bonded NH₂ on Si", "at": "N94", "modes": 1, "harmonic_per_cm": {"r²SCAN+rVV10": 3518, "rev-vdW-DF2": 3410, "PBEsol": 3375}, "with_anharmonicity_per_cm": 3354, "harmonic_with_D_per_cm": 2543, "bond_Å": {"r²SCAN+rVV10": 1.008, "rev-vdW-DF2": 1.018, "PBEsol": 1.021}, "force_constant_eV_per_Å2": 42.7, "hydrogen_bond": "2.13 Å from H to N"}, {"assignment": "symmetric N–H stretch of NH₂ on Si", "at": "N97 N100", "modes": 2, "harmonic_per_cm": {"r²SCAN+rVV10": 3484, "rev-vdW-DF2": 3383, "PBEsol": 3405}, "range_per_cm": [3480, 3501], "with_anharmonicity_per_cm": 3326, "harmonic_with_D_per_cm": 2520, "bond_Å": {"r²SCAN+rVV10": 1.013, "rev-vdW-DF2": 1.022, "PBEsol": 1.023}, "force_constant_eV_per_Å2": 41.5}, {"assignment": "N–H stretch of hydrogen-bonded NH on two Si", "at": "N67", "modes": 1, "harmonic_per_cm": {"r²SCAN+rVV10": 3440, "rev-vdW-DF2": 3315, "PBEsol": 3255}, "with_anharmonicity_per_cm": 3259, "harmonic_with_D_per_cm": 2519, "bond_Å": {"r²SCAN+rVV10": 1.015, "rev-vdW-DF2": 1.027, "PBEsol": 1.032}, "force_constant_eV_per_Å2": 39.7, "hydrogen_bond": "2.03 Å from H to N"}, {"assignment": "scissor of NH₂ on Si", "at": "N94 N97 N100", "modes": 3, "harmonic_per_cm": {"r²SCAN+rVV10": 1542, "rev-vdW-DF2": 1495, "PBEsol": 1472}, "range_per_cm": [1530, 1568], "by_field_per_cm": {"normal": 1552, "in_plane": 1535}, "harmonic_with_D_per_cm": 1159}, {"assignment": "bend of NH on two Si", "at": "N68", "share_percent": 77, "mixed_with": "antisymmetric Si–N stretch of NH on two Si (21%)", "modes": 1, "harmonic_per_cm": {"r²SCAN+rVV10": 1122, "rev-vdW-DF2": 1089, "PBEsol": 1069}}, {"assignment": "bend of NH on two Si", "at": "N67", "modes": 1, "harmonic_per_cm": {"r²SCAN+rVV10": 1081, "rev-vdW-DF2": 1050, "PBEsol": 1047}, "harmonic_with_D_per_cm": 888}, {"assignment": "Si–N stretch of NH on two Si", "at": "N68", "share_percent": 57, "mixed_with": "Si–N stretch of NH₂ on Si (25%)", "modes": 1, "harmonic_per_cm": {"r²SCAN+rVV10": 904, "rev-vdW-DF2": 877, "PBEsol": 875}, "bond_Å": {"r²SCAN+rVV10": 1.71, "rev-vdW-DF2": 1.72, "PBEsol": 1.719}, "force_constant_eV_per_Å2": 21.1}, {"assignment": "rock of NH₂ on Si", "at": "N94 N97 N100", "modes": 3, "harmonic_per_cm": {"r²SCAN+rVV10": 857, "rev-vdW-DF2": 845, "PBEsol": 851}, "range_per_cm": [849, 869], "by_field_per_cm": {"normal": 863, "in_plane": 857}, "harmonic_with_D_per_cm": 691}, {"assignment": "Si–N stretch of NH₂ on Si", "at": "N94 N97 N100", "share_percent": 78, "modes": 3, "harmonic_per_cm": {"r²SCAN+rVV10": 828, "rev-vdW-DF2": 802, "PBEsol": 808}, "range_per_cm": [820, 835], "harmonic_with_D_per_cm": 779, "bond_Å": {"r²SCAN+rVV10": 1.724, "rev-vdW-DF2": 1.737, "PBEsol": 1.733}, "force_constant_eV_per_Å2": 20.9}], "strongest_left_out_for_their_coupling": ["skeletal bend at Si on four N", "skeletal bend at NH on two Si", "wag of NH₂ on Si", "torsion of NH₂ on Si", "antisymmetric Si–N stretch of NH on two Si", "bend of NH on two Si"], "agreement": "rev-vdW-DF2's wavenumbers lie a mean 2.9% below r²SCAN+rVV10's, and it agrees on the order of 24 of 24 pairs of bands 20 to 200 cm⁻¹ apart. PBEsol's wavenumbers lie a mean 3.1% below r²SCAN+rVV10's, and it agrees on the order of 23 of 24 pairs of bands 20 to 200 cm⁻¹ apart.", "positions_Å": "Si62 6.45 1.77 11.29; Si63 11.61 -6.59 11.15; Si64 7.33 -3.35 11.29; N67 4.67 -1.58 11.33; N68 7.38 0.39 11.65; H87 7.26 -0.18 12.47; H88 5.17 -1.74 12.20; N94 6.19 2.86 12.59; H95 5.35 2.80 13.14; H96 6.90 3.48 12.94; N97 11.75 -5.88 12.70; H98 11.43 -4.92 12.81; H99 11.50 -6.45 13.50; N100 6.44 -3.22 12.78; H101 5.78 -3.97 12.98; H102 7.03 -3.09 13.59"}, "after_the_step": {"moving_atoms": "HfSi₆C₆H₂₅N₈", "modes_given": "75 of 138", "bands": [{"assignment": "antisymmetric N–H stretch of hydrogen-bonded NH₂ on Si", "at": "N94", "modes": 1, "harmonic_per_cm": {"r²SCAN+rVV10": 3632, "rev-vdW-DF2": 3524, "PBEsol": 3546}, "with_anharmonicity_per_cm": 3472, "harmonic_with_D_per_cm": 2681, "normal_intensity_km_per_mol": {"r²SCAN+rVV10": 0.8, "rev-vdW-DF2": 0.8, "PBEsol": 1.6}, "bond_Å": {"r²SCAN+rVV10": 1.008, "rev-vdW-DF2": 1.018, "PBEsol": 1.018}, "force_constant_eV_per_Å2": 42.9, "hydrogen_bond": "2.17 Å from H to N"}, {"assignment": "N–H stretch of weakly hydrogen-bonded NH on two Si", "at": "N68", "modes": 1, "harmonic_per_cm": {"r²SCAN+rVV10": 3592, "rev-vdW-DF2": 3490, "PBEsol": 3493}, "with_anharmonicity_per_cm": 3435, "harmonic_with_D_per_cm": 2628, "bond_Å": {"r²SCAN+rVV10": 1.008, "rev-vdW-DF2": 1.018, "PBEsol": 1.019}, "force_constant_eV_per_Å2": 43.2, "hydrogen_bond": "2.53 Å from H to C"}, {"assignment": "antisymmetric N–H stretch of weakly hydrogen-bonded NH₂ on Si", "at": "N97", "modes": 1, "harmonic_per_cm": {"r²SCAN+rVV10": 3554, "rev-vdW-DF2": 3450, "PBEsol": 3451}, "with_anharmonicity_per_cm": 3394, "harmonic_with_D_per_cm": 2618, "normal_intensity_km_per_mol": {"r²SCAN+rVV10": 1.9, "rev-vdW-DF2": 1.9, "PBEsol": 1.4}, "bond_Å": {"r²SCAN+rVV10": 1.014, "rev-vdW-DF2": 1.023, "PBEsol": 1.026}, "force_constant_eV_per_Å2": 40.8, "hydrogen_bond": "2.35 Å from H to N"}, {"assignment": "symmetric N–H stretch of hydrogen-bonded NH₂ on Si", "at": "N94", "modes": 1, "harmonic_per_cm": {"r²SCAN+rVV10": 3515, "rev-vdW-DF2": 3410, "PBEsol": 3411}, "with_anharmonicity_per_cm": 3352, "harmonic_with_D_per_cm": 2541, "normal_intensity_km_per_mol": {"r²SCAN+rVV10": 0.9, "rev-vdW-DF2": 0.8, "PBEsol": 0.9}, "bond_Å": {"r²SCAN+rVV10": 1.009, "rev-vdW-DF2": 1.018, "PBEsol": 1.019}, "force_constant_eV_per_Å2": 42.5, "hydrogen_bond": "2.17 Å from H to N"}, {"assignment": "symmetric N–H stretch of weakly hydrogen-bonded NH₂ on Si", "at": "N97", "modes": 1, "harmonic_per_cm": {"r²SCAN+rVV10": 3462, "rev-vdW-DF2": 3359, "PBEsol": 3341}, "with_anharmonicity_per_cm": 3301, "harmonic_with_D_per_cm": 2503, "normal_intensity_km_per_mol": {"r²SCAN+rVV10": 1.4, "rev-vdW-DF2": 1.3, "PBEsol": 2.0}, "bond_Å": {"r²SCAN+rVV10": 1.014, "rev-vdW-DF2": 1.024, "PBEsol": 1.027}, "force_constant_eV_per_Å2": 40.7, "hydrogen_bond": "2.35 Å from H to N"}, {"assignment": "N–H stretch of NH on Hf and Si", "at": "N100", "modes": 1, "harmonic_per_cm": {"r²SCAN+rVV10": 3458, "rev-vdW-DF2": 3361, "PBEsol": 3385}, "with_anharmonicity_per_cm": 3300, "harmonic_with_D_per_cm": 2525, "normal_intensity_km_per_mol": {"r²SCAN+rVV10": 0.6, "rev-vdW-DF2": 0.5, "PBEsol": 0.9}, "in_plane_intensity_km_per_mol": {"PBEsol": 1.4}, "bond_Å": {"r²SCAN+rVV10": 1.019, "rev-vdW-DF2": 1.028, "PBEsol": 1.029}, "force_constant_eV_per_Å2": 39.7}, {"assignment": "N–H stretch of weakly hydrogen-bonded NH on Hf and two Si", "at": "N67", "modes": 1, "harmonic_per_cm": {"r²SCAN+rVV10": 3303, "rev-vdW-DF2": 3166, "PBEsol": 3116}, "with_anharmonicity_per_cm": 3122, "harmonic_with_D_per_cm": 2412, "normal_intensity_km_per_mol": {"r²SCAN+rVV10": 1.1, "rev-vdW-DF2": 1.2, "PBEsol": 1.5}, "bond_Å": {"r²SCAN+rVV10": 1.027, "rev-vdW-DF2": 1.039, "PBEsol": 1.045}, "force_constant_eV_per_Å2": 35.9, "hydrogen_bond": "2.23 Å from H to N"}, {"assignment": "antisymmetric C–H stretch of CH₃ on N", "at": "C107 C109", "modes": 2, "harmonic_per_cm": {"r²SCAN+rVV10": 3133, "rev-vdW-DF2": 3044, "PBEsol": 3022}, "range_per_cm": [3116, 3133], "with_anharmonicity_per_cm": 3004, "harmonic_with_D_per_cm": 2320, "normal_intensity_km_per_mol": {"r²SCAN+rVV10": 0.4, "rev-vdW-DF2": 0.2, "PBEsol": 1.7}, "in_plane_intensity_km_per_mol": {"PBEsol": 74}, "bond_Å": {"r²SCAN+rVV10": 1.09, "rev-vdW-DF2": 1.099, "PBEsol": 1.103}, "force_constant_eV_per_Å2": 30.3}, {"assignment": "C–H stretch of CH₃ on N", "at": "C107 C134", "modes": 2, "harmonic_per_cm": {"r²SCAN+rVV10": 3071, "rev-vdW-DF2": 2993, "PBEsol": 2988}, "range_per_cm": [3064, 3077], "by_field_per_cm": {"normal": 3064, "in_plane": 3074}, "with_anharmonicity_per_cm": 2942, "harmonic_with_D_per_cm": 2265, "normal_intensity_km_per_mol": {"r²SCAN+rVV10": 15, "rev-vdW-DF2": 19, "PBEsol": 4.7}, "in_plane_intensity_km_per_mol": {"PBEsol": 71}, "bond_Å": {"r²SCAN+rVV10": 1.093, "rev-vdW-DF2": 1.102, "PBEsol": 1.104}, "force_constant_eV_per_Å2": 29.5}, {"assignment": "antisymmetric C–H stretch of CH₃ on N", "at": "C109 C125 C127 C136", "modes": 4, "harmonic_per_cm": {"r²SCAN+rVV10": 3039, "rev-vdW-DF2": 2957, "PBEsol": 2968}, "range_per_cm": [3029, 3060], "by_field_per_cm": {"normal": 3056, "in_plane": 3037}, "with_anharmonicity_per_cm": 2907, "harmonic_with_D_per_cm": 2249, "normal_intensity_km_per_mol": {"r²SCAN+rVV10": 10, "rev-vdW-DF2": 3.0, "PBEsol": 11}, "in_plane_intensity_km_per_mol": {"PBEsol": 82}, "bond_Å": {"r²SCAN+rVV10": 1.096, "rev-vdW-DF2": 1.105, "PBEsol": 1.106}, "force_constant_eV_per_Å2": 28.9}, {"assignment": "C–H stretch of CH₃ on N", "at": "C125", "modes": 1, "harmonic_per_cm": {"r²SCAN+rVV10": 2999, "rev-vdW-DF2": 2917, "PBEsol": 2916}, "with_anharmonicity_per_cm": 2869, "harmonic_with_D_per_cm": 2210, "normal_intensity_km_per_mol": {"r²SCAN+rVV10": 1.1, "rev-vdW-DF2": 0.9, "PBEsol": 1.0}, "in_plane_intensity_km_per_mol": {"PBEsol": 60}, "bond_Å": {"r²SCAN+rVV10": 1.098, "rev-vdW-DF2": 1.107, "PBEsol": 1.11}, "force_constant_eV_per_Å2": 28.1}, {"assignment": "symmetric C–H stretch of CH₃ on N", "at": "C109", "modes": 1, "harmonic_per_cm": {"r²SCAN+rVV10": 2968, "rev-vdW-DF2": 2897, "PBEsol": 2889}, "with_anharmonicity_per_cm": 2834, "harmonic_with_D_per_cm": 2136, "normal_intensity_km_per_mol": {"r²SCAN+rVV10": 24, "rev-vdW-DF2": 20, "PBEsol": 30}, "in_plane_intensity_km_per_mol": {"PBEsol": 0.3}, "bond_Å": {"r²SCAN+rVV10": 1.099, "rev-vdW-DF2": 1.107, "PBEsol": 1.11}, "force_constant_eV_per_Å2": 28.1}, {"assignment": "C–H stretch of CH₃ on N", "at": "C107", "modes": 1, "harmonic_per_cm": {"r²SCAN+rVV10": 2947, "rev-vdW-DF2": 2875, "PBEsol": 2872}, "with_anharmonicity_per_cm": 2817, "harmonic_with_D_per_cm": 2129, "normal_intensity_km_per_mol": {"r²SCAN+rVV10": 0.0, "rev-vdW-DF2": 0.0, "PBEsol": 0.1}, "in_plane_intensity_km_per_mol": {"PBEsol": 47}, "bond_Å": {"r²SCAN+rVV10": 1.102, "rev-vdW-DF2": 1.11, "PBEsol": 1.113}, "force_constant_eV_per_Å2": 27.5}, {"assignment": "antisymmetric C–H stretch of CH₃ on N", "at": "C127 C134 C136", "modes": 3, "harmonic_per_cm": {"r²SCAN+rVV10": 2942, "rev-vdW-DF2": 2858, "PBEsol": 2871}, "range_per_cm": [2935, 2963], "by_field_per_cm": {"normal": 2961, "in_plane": 2940}, "with_anharmonicity_per_cm": 2813, "harmonic_with_D_per_cm": 2177, "normal_intensity_km_per_mol": {"r²SCAN+rVV10": 27, "rev-vdW-DF2": 35, "PBEsol": 14}, "in_plane_intensity_km_per_mol": {"PBEsol": 190}, "bond_Å": {"r²SCAN+rVV10": 1.103, "rev-vdW-DF2": 1.112, "PBEsol": 1.114}, "force_constant_eV_per_Å2": 26.7}, {"assignment": "symmetric C–H stretch of CH₃ on N", "at": "C127 C134 C136", "share_percent": 74, "mixed_with": "C–H stretch of CH₃ on N (26%)", "modes": 4, "harmonic_per_cm": {"r²SCAN+rVV10": 2915, "rev-vdW-DF2": 2837, "PBEsol": 2845}, "range_per_cm": [2906, 2925], "with_anharmonicity_per_cm": 2786, "harmonic_with_D_per_cm": 2096, "normal_intensity_km_per_mol": {"r²SCAN+rVV10": 160, "rev-vdW-DF2": 150, "PBEsol": 150}, "in_plane_intensity_km_per_mol": {"PBEsol": 360}, "bond_Å": {"r²SCAN+rVV10": 1.103, "rev-vdW-DF2": 1.112, "PBEsol": 1.114}, "force_constant_eV_per_Å2": 26.8}, {"assignment": "scissor of NH₂ on Si", "at": "N94 N97", "modes": 2, "harmonic_per_cm": {"r²SCAN+rVV10": 1539, "rev-vdW-DF2": 1490, "PBEsol": 1462}, "range_per_cm": [1537, 1564], "by_field_per_cm": {"normal": 1549, "in_plane": 1538}, "harmonic_with_D_per_cm": 1156}, {"assignment": "antisymmetric deformation of CH₃ on N", "at": "C107 C109 C125 C127 C134 C136", "modes": 12, "harmonic_per_cm": {"r²SCAN+rVV10": 1472, "rev-vdW-DF2": 1429, "PBEsol": 1408}, "range_per_cm": [1452, 1507], "by_field_per_cm": {"normal": 1484, "in_plane": 1471}, "harmonic_with_D_per_cm": 1063, "normal_intensity_km_per_mol": {"r²SCAN+rVV10": 17, "rev-vdW-DF2": 15, "PBEsol": 16}, "in_plane_intensity_km_per_mol": {"PBEsol": 87}}, {"assignment": "umbrella of CH₃ on N", "at": "C107 C109 C125 C127 C134 C136", "modes": 6, "harmonic_per_cm": {"r²SCAN+rVV10": 1440, "rev-vdW-DF2": 1401, "PBEsol": 1372}, "range_per_cm": [1413, 1447], "harmonic_with_D_per_cm": 1102, "normal_intensity_km_per_mol": {"r²SCAN+rVV10": 1.1, "rev-vdW-DF2": 1.5, "PBEsol": 4.3}, "in_plane_intensity_km_per_mol": {"PBEsol": 100}}, {"assignment": "rock of CH₃ on N", "at": "C125 C127 C134 C136", "share_percent": 69, "mixed_with": "antisymmetric deformation of CH₃ on N (15%)", "modes": 2, "harmonic_per_cm": {"r²SCAN+rVV10": 1274, "rev-vdW-DF2": 1234, "PBEsol": 1227}, "range_per_cm": [1267, 1279], "by_field_per_cm": {"normal": 1270, "in_plane": 1276}, "normal_intensity_km_per_mol": {"r²SCAN+rVV10": 20, "rev-vdW-DF2": 20, "PBEsol": 22}, "in_plane_intensity_km_per_mol": {"PBEsol": 55}}, {"assignment": "rock of CH₃ on N", "at": "C107 C109", "share_percent": 71, "modes": 1, "harmonic_per_cm": {"r²SCAN+rVV10": 1216, "rev-vdW-DF2": 1179, "PBEsol": 1171}, "normal_intensity_km_per_mol": {"r²SCAN+rVV10": 0.5, "rev-vdW-DF2": 0.4, "PBEsol": 1.8}, "in_plane_intensity_km_per_mol": {"PBEsol": 6.1}}, {"assignment": "bend of NH on Hf and two Si", "at": "N67", "modes": 1, "harmonic_per_cm": {"r²SCAN+rVV10": 1182, "rev-vdW-DF2": 1151, "PBEsol": 1140}, "harmonic_with_D_per_cm": 915, "normal_intensity_km_per_mol": {"r²SCAN+rVV10": 0.1, "rev-vdW-DF2": 0.0, "PBEsol": 0.1}}, {"assignment": "antisymmetric N–C stretch of CH₃ on N", "at": "C107 C109 C125 C127 C134 C136", "share_percent": 62, "mixed_with": "rock of CH₃ on N (21%)", "modes": 3, "harmonic_per_cm": {"r²SCAN+rVV10": 1158, "rev-vdW-DF2": 1130, "PBEsol": 1163}, "range_per_cm": [1134, 1167], "bond_Å": {"r²SCAN+rVV10": 1.455, "rev-vdW-DF2": 1.46, "PBEsol": 1.45}, "force_constant_eV_per_Å2": 19.5}, {"assignment": "rock of CH₃ on N", "at": "C107 C109 C125 C127 C134 C136", "modes": 3, "harmonic_per_cm": {"r²SCAN+rVV10": 1154, "rev-vdW-DF2": 1118, "PBEsol": 1101}, "range_per_cm": [1147, 1163], "harmonic_with_D_per_cm": 929, "normal_intensity_km_per_mol": {"r²SCAN+rVV10": 0.6, "rev-vdW-DF2": 1.6, "PBEsol": 0.9}}, {"assignment": "bend of NH on two Si", "at": "N68", "share_percent": 53, "mixed_with": "rock of CH₃ on N (20%); antisymmetric Si–N stretch of NH on two Si (19%)", "modes": 1, "harmonic_per_cm": {"r²SCAN+rVV10": 1097, "rev-vdW-DF2": 1064, "PBEsol": 1048}}, {"assignment": "rock of CH₃ on N", "at": "C107 C125 C127 C134 C136", "share_percent": 79, "modes": 5, "harmonic_per_cm": {"r²SCAN+rVV10": 1093, "rev-vdW-DF2": 1057, "PBEsol": 1042}, "range_per_cm": [1079, 1100], "harmonic_with_D_per_cm": 836}, {"assignment": "bend of NH on Hf and Si", "at": "N100", "share_percent": 78, "modes": 1, "harmonic_per_cm": {"r²SCAN+rVV10": 1062, "rev-vdW-DF2": 1038, "PBEsol": 1013}}, {"assignment": "antisymmetric N–C stretch of CH₃ on N", "at": "C107 C109", "share_percent": 53, "mixed_with": "rock of CH₃ on N (31%)", "modes": 1, "harmonic_per_cm": {"r²SCAN+rVV10": 1040, "rev-vdW-DF2": 1011, "PBEsol": 1015}, "normal_intensity_km_per_mol": {"r²SCAN+rVV10": 0.9, "rev-vdW-DF2": 0.8, "PBEsol": 3.2}, "bond_Å": {"r²SCAN+rVV10": 1.479, "rev-vdW-DF2": 1.484, "PBEsol": 1.474}, "force_constant_eV_per_Å2": 17.2}, {"assignment": "symmetric N–C stretch of CH₃ on N", "at": "C125 C127 C134 C136", "share_percent": 70, "mixed_with": "rock of CH₃ on N (16%)", "modes": 2, "harmonic_per_cm": {"r²SCAN+rVV10": 972, "rev-vdW-DF2": 947, "PBEsol": 967}, "range_per_cm": [968, 989], "by_field_per_cm": {"normal": 984, "in_plane": 970}, "harmonic_with_D_per_cm": 839, "bond_Å": {"r²SCAN+rVV10": 1.449, "rev-vdW-DF2": 1.453, "PBEsol": 1.444}, "force_constant_eV_per_Å2": 20.1}, {"assignment": "bend of NH on Hf and two Si", "at": "N67", "modes": 1, "harmonic_per_cm": {"r²SCAN+rVV10": 959, "rev-vdW-DF2": 946, "PBEsol": 946}}, {"assignment": "rock of NH₂ on Si", "at": "N97", "share_percent": 79, "modes": 1, "harmonic_per_cm": {"r²SCAN+rVV10": 911, "rev-vdW-DF2": 892, "PBEsol": 896}, "harmonic_with_D_per_cm": 715}, {"assignment": "Si–N stretch of NH on Hf and Si", "at": "N100", "share_percent": 68, "modes": 1, "harmonic_per_cm": {"r²SCAN+rVV10": 899, "rev-vdW-DF2": 878, "PBEsol": 877}, "bond_Å": {"r²SCAN+rVV10": 1.71, "rev-vdW-DF2": 1.721, "PBEsol": 1.718}, "force_constant_eV_per_Å2": 19.6}, {"assignment": "symmetric N–C stretch of CH₃ on N", "at": "C107 C109", "modes": 1, "harmonic_per_cm": {"r²SCAN+rVV10": 894, "rev-vdW-DF2": 870, "PBEsol": 890}, "harmonic_with_D_per_cm": 797, "bond_Å": {"r²SCAN+rVV10": 1.48, "rev-vdW-DF2": 1.485, "PBEsol": 1.474}, "force_constant_eV_per_Å2": 17.1}, {"assignment": "Si–N stretch of NH on two Si", "at": "N68", "share_percent": 48, "mixed_with": "Si–N stretch of NH₂ on Si (24%)", "modes": 1, "harmonic_per_cm": {"r²SCAN+rVV10": 886, "rev-vdW-DF2": 860, "PBEsol": 857}, "bond_Å": {"r²SCAN+rVV10": 1.716, "rev-vdW-DF2": 1.726, "PBEsol": 1.725}, "force_constant_eV_per_Å2": 20.1}, {"assignment": "rock of NH₂ on Si", "at": "N94", "modes": 1, "harmonic_per_cm": {"r²SCAN+rVV10": 860, "rev-vdW-DF2": 835, "PBEsol": 818}, "harmonic_with_D_per_cm": 688, "normal_intensity_km_per_mol": {"r²SCAN+rVV10": 0.0, "rev-vdW-DF2": 0.0, "PBEsol": 0.9}}, {"assignment": "Si–N stretch of NH₂ on Si", "at": "N94 N97", "share_percent": 77, "modes": 2, "harmonic_per_cm": {"r²SCAN+rVV10": 822, "rev-vdW-DF2": 797, "PBEsol": 801}, "range_per_cm": [819, 826], "harmonic_with_D_per_cm": 787, "bond_Å": {"r²SCAN+rVV10": 1.723, "rev-vdW-DF2": 1.736, "PBEsol": 1.733}, "force_constant_eV_per_Å2": 20.7}, {"assignment": "Si–N stretch of NH on Hf and two Si", "at": "N67", "modes": 1, "harmonic_per_cm": {"r²SCAN+rVV10": 788, "rev-vdW-DF2": 768, "PBEsol": 774}, "harmonic_with_D_per_cm": 769, "bond_Å": {"r²SCAN+rVV10": 1.771, "rev-vdW-DF2": 1.78, "PBEsol": 1.776}, "force_constant_eV_per_Å2": 13.3}, {"assignment": "Hf–N stretch of N on two C and Hf", "at": "N135", "share_percent": 41, "mixed_with": "torsion of CH₃ on N (32%)", "coupling_percent": 11, "modes": 1, "harmonic_per_cm": {"r²SCAN+rVV10": 304, "rev-vdW-DF2": 290, "PBEsol": 286}, "harmonic_with_D_per_cm": 270, "in_plane_intensity_km_per_mol": {"PBEsol": 0.2}, "bond_Å": {"r²SCAN+rVV10": 2.07, "rev-vdW-DF2": 2.081, "PBEsol": 2.074}, "force_constant_eV_per_Å2": 14.6}], "strongest_left_out_for_their_coupling": ["skeletal bend at Si on four N", "wag of NH₂ on Si", "bend of NH on Hf and Si", "Si–N stretch of NH on Hf and two Si", "torsion of NH₂ on Si", "Hf–N stretch of N on two C, Hf and Si"], "agreement": "rev-vdW-DF2's wavenumbers lie a mean 2.8% below r²SCAN+rVV10's, and it agrees on the order of 136 of 136 pairs of bands 20 to 200 cm⁻¹ apart. PBEsol's wavenumbers lie a mean 3.1% below r²SCAN+rVV10's, and it agrees on the order of 134 of 136 pairs of bands 20 to 200 cm⁻¹ apart."}, "difference_spectrum": {"about": "r²SCAN+rVV10's harmonic spectrum of the moving groups alone, after the step less before, for a field along the normal, with Gaussian lines 20 cm⁻¹ wide at half height. These are its largest peaks above 1010 cm⁻¹ that come from the bands given, each as the km/mol of one line of the same height. A band that only shifts makes a loss beside a gain, though one of the two can be too low or too weak to be listed. Gases aren't included. Nor are any groups that were held, whose intensities can change by as much or more, as an adsorbate screens or turns them.", "peaks": [{"per_cm": 3591, "mostly": "N–H stretch of weakly hydrogen-bonded NH on two Si"}, {"per_cm": 3440, "mostly": "N–H stretch of hydrogen-bonded NH on two Si"}, {"per_cm": 3062, "gain": 22, "mostly": "C–H stretch of CH₃ on N"}, {"per_cm": 2965, "mostly": "antisymmetric C–H stretch of CH₃ on N"}, {"per_cm": 2916, "mostly": "symmetric C–H stretch of CH₃ on N"}, {"per_cm": 1568, "mostly": "scissor of NH₂ on Si"}, {"per_cm": 1548, "mostly": "scissor of NH₂ on Si"}, {"per_cm": 1504, "gain": 7.5, "mostly": "antisymmetric deformation of CH₃ on N"}, {"per_cm": 1269, "mostly": "rock of CH₃ on N"}, {"per_cm": 1166, "mostly": "antisymmetric N–C stretch of CH₃ on N"}, {"per_cm": 1097, "mostly": "bend of NH on two Si"}, {"per_cm": 1062, "mostly": "bend of NH on Hf and Si"}], "held_groups": "By PBEsol's forces in fields of ±0.1 V/Å, and with each bond as a local mode, the held bonds' stretches' summed normal intensity goes from 59 to 23 km/mol for 7 N–H."}, "run_times": ["r²SCAN+rVV10 relaxation in VASP, after a rough warm-up in PBEsol (105 atoms): 476 s on 16 vCPUs (AMD EPYC).", "r²SCAN+rVV10 force constants and dipole derivatives by finite differences in VASP, after a rough warm-up in PBEsol, 8 runs (105 atoms): 1,301 to 4,455 s each on 16 vCPUs (AMD EPYC, Intel Xeon).", "rev-vdW-DF2 relaxation in VASP, after a rough warm-up in PBEsol, 2 runs (105 to 132 atoms): 634 to 1,201 s each on 16 vCPUs (AMD EPYC).", "rev-vdW-DF2 force constants and dipole derivatives by finite differences in VASP, after a rough warm-up in PBEsol, 19 runs (105 to 132 atoms): 443 to 6,522 s each on 16 vCPUs (AMD EPYC, Intel Xeon).", "PBEsol relaxation in VASP, after a rough warm-up in PBEsol, 2 runs (105 to 132 atoms): 319 to 521 s each on 16 vCPUs (AMD EPYC).", "PBEsol force constants and dipole derivatives by finite differences in VASP, after a rough warm-up in PBEsol, 19 runs (105 to 132 atoms): 340 to 3,200 s each on 16 vCPUs (AMD EPYC, Intel Xeon).", "PBEsol Born charges by perturbation theory in VASP, after a rough warm-up in PBEsol, 2 runs (105 to 132 atoms): 1,082 to 1,666 s each on 16 vCPUs (AMD EPYC).", "PBEsol forces in two fields along the normal in VASP, after a rough warm-up in PBEsol, 2 runs (105 to 132 atoms): 211 to 290 s each on 16 vCPUs (AMD EPYC).", "r²SCAN+rVV10 relaxation in VASP, after a rough warm-up in PBEsol (132 atoms): 651 s on 32 vCPUs (AMD EPYC).", "r²SCAN+rVV10 force constants and dipole derivatives by finite differences in VASP, after a rough warm-up in PBEsol, 11 runs (132 atoms): 1,094 to 10,307 s each on 32 vCPUs (AMD EPYC, Intel Xeon)."]}